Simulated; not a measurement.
{"formula": "SiC", "space_group": "F-43m", "property": "point defect", "of": {"defect": "P on Si's site"}, "method": {"name": "r²SCAN supercell at one k-point, searched from several starting structures in PBEsol, corrected for its size, and set against HSE06's band edges, with the energies of the states that are stable or nearly so from a larger supercell of 144 atoms", "program": "VASP 6.6.1, with our DFT code for the band edges and the permittivity, and pydefect 0.10.1 for the correction", "known_error": "Twenty donors' levels were 0.15 eV from measured ones on average, but the seven deeper than 0.1 eV were 0.4 off and the worst 1.4; formation energies were 0.5 eV off for Schottky and Frenkel pairs, nearly all in halides, and a like calculation of neutral oxygen vacancies was 0.8 eV off; those tests had no larger supercell."}, "notes": ["Charges from +1 to −1 were calculated, in a supercell of 72 atoms whose images lie 9.7 Å apart. There, at one mean-value k-point, away from Γ, VASP relaxed seven defect structures with PBEsol, and then, with r²SCAN, the best at each charge that the defect held. A relaxation stops, often at its first step in the second functional, once it is predicted to gain under 4 meV more in the first or 8 meV in the second, and that gain is counted. One that runs out of steps may have up to 50 meV left. The size correction (after Kumagai and Oba) uses a static permittivity of 9.8.", "A DX centre isn't ruled out, since the search has missed that deep state of charge −1 in other such donors. Only the nearest neighbours are listed, so longer bonds may be left out.", "The remaining notes are on the crystal's structure and ground state.", "The gap in r²SCAN is typically 20 to 30% too narrow, by our tests."], "caution": "The crystal's structure or ground state is in some doubt; see the notes after the results.", "values": {"host_band_gap_eV": 2.23, "stable_charges": [1, 0], "further_charges_may_be_stable": true, "transition_levels": [{"charges": "+1/0", "above_valence_band_eV": 2.19, "below_conduction_band_eV": 0.04, "kind": "shallow donor"}], "formation_energy_with_fermi_level_at_valence_band_top_eV": {"+1": -1.44, "0": 0.75}, "formation_energy_with_fermi_level_in_mid_gap_eV": -0.32, "growth_for_these_energies": {"favours_the_defect": "most", "chemical_potentials_from_elements_at_0_K_eV": {"P": 0.0, "Si": -0.6}, "in_equilibrium_with": ["elemental C", "elemental P"]}}, "measured": ["Measured on SiC (4H, P63mc): defect level below the conduction band 93 meV (for P, 300 K, donor, cubic site).", "Measured on SiC (6H, P63mc): defect level below the conduction band 0.135 eV (for P, donor, deeper of two levels).", "Measured on SiC (4H, P63mc): defect level below the conduction band 53 meV (for P, donor, hexagonal site, electrical measurements).", "Measured on SiC (4H, P63mc): defect level below the conduction band 93 meV, or 0.093 eV (for P, donor, deeper of two levels).", "Measured on SiC (4H, P63mc): defect level below the conduction band 54 meV (for P, donor)."], "structure": {"cell": {"a": 4.356}, "sites": [["Si", "4a", 0, 0, 0], ["C", "4c", 0.25, 0.25, 0.25]], "relaxed_in": "r²SCAN", "starting_structure": "a measured one from the Crystallography Open Database"}, "ground_state": {"method": "r²SCAN", "program": "our DFT code", "energy_above_hull_meV_per_atom": 0, "magnetic_order": "none"}, "notes_on_the_results": {"notes": ["Aligned by the mean electrostatic potential, HSE06's valence-band top lies 0.50 eV below r²SCAN's, and its conduction-band bottom 0.01 eV above r²SCAN's, whose gap is 1.72 eV with the supercell's settings. Unless it is said below, a deep level stays put while those edges move, so its depth changes by that edge's shift.", "With r²SCAN, VASP also relaxed the states that are stable or nearly so in a larger supercell, of 144 atoms whose images lie 12.7 Å apart, and corrected them likewise. That changed their energies by −0.01 eV at +1. The results include those changes, while the structures and any other state's energy are the first cell's. Counting from the valence-band top, the first cell alone gave (+1/0) shallow, about 0.042 eV from the conduction-band bottom by a hydrogen-like model.", "The level (+1/0) is shallow: no deeper state of its electron was found by a search that began in PBEsol, and a hydrogen-like model with a calculated band mass of 0.29 free-electron masses binds it by roughly 0.042 eV.", "At a charge of +1, it has 4 C at 1.82 Å, where Si had 4 C at 1.89 Å.", "With the Fermi level less than 1.44 eV above the valence-band top its energy is below zero, so it would form until it had pushed the Fermi level back.", "The remaining notes are on the crystal's structure and ground state.", "One structure of this formula that might lie lower, SiC (space group R3m, with 98 atoms in its primitive cell), went uncalculated, so the energy above the hull may be too low."]}, "run_times": {"this_property": ["Our DFT code, r²SCAN single point (2 atoms, 432 k-points): 3 s on 4 vCPUs (AMD EPYC).", "Our DFT code, HSE06 single point with band energies (2 atoms, 432 k-points, bands at 1 k-point): 4 s on 16 vCPUs (AMD EPYC).", "Our DFT code, r²SCAN single point with band energies (2 atoms, 10×10×10 k-mesh, bands at 4 k-points): 3 s on 4 vCPUs (AMD EPYC).", "Our DFT code, r²SCAN DFPT Γ-point phonons, permittivity and Born charges with their ground state (2 atoms, 432 k-points, 432-point k-mesh for the density and further k-points of its own for the field's response): 5 s on 4 vCPUs (AMD EPYC).", "pydefect, finite-size charge corrections, 7 runs: 2 to 3 s each on 4 vCPUs (AMD EPYC), summing to 20 s.", "Its runs, timed or not, include those on the perfect crystal, and any on an element, but not those behind its hull of competing phases."]}}